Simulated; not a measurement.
{"formula": "CdReO4Br", "space_group": "C2/m", "property": "electric field gradients and quadrupole couplings", "method": {"name": "r²SCAN", "program": "dft", "known_error": "In our tests on 74 crystals, 83 quadrupole couplings of various elements lay typically 10% from the measured ones, and within 25% four times in five, though small ones can be far off."}, "notes": ["The gradients are for atoms at rest. Vzz is the tensor's principal value of largest size. A coupling is the size of eQVzz/h, for the isotope's tabulated quadrupole moment Q (Stone, IAEA, INDC(NDS)-0833, 2021). A site's number counts its element's sites in the structure's order. The gradients are calculated with harder PAW data than usual, which can change the gradients at elements other than Re by about a tenth.", "Spin–orbit coupling is left out, which can move the gradients at and beside Re. In our tests it moved some heavy elements' by next to nothing, and Bi's in Bi₂Se₃ by over half.", "The remaining notes are on the crystal's structure and ground state.", "The gap in r²SCAN is typically 20 to 30% too narrow, by our tests."], "values": {"sites": {"Cd": {"Vzz_1e21_V_per_m2": 5.46, "asymmetry": 0.26}, "Re": {"Vzz_1e21_V_per_m2": 2.14, "asymmetry": 0.01, "Vzz_axis": "towards a neighbouring O", "isotope": "187Re", "quadrupole_coupling_size_MHz": 100, "highest_NQR_line_MHz": 30.1}, "O1": {"Vzz_1e21_V_per_m2": 3.98, "asymmetry": 0.11, "isotope": "17O", "quadrupole_coupling_size_MHz": 2.46, "highest_NQR_line_MHz": 0.736}, "O2": {"Vzz_1e21_V_per_m2": 3.83, "asymmetry": 0.01, "isotope": "17O", "quadrupole_coupling_size_MHz": 2.37, "highest_NQR_line_MHz": 0.712}, "O3": {"Vzz_1e21_V_per_m2": 4.09, "asymmetry": 0.12, "isotope": "17O", "quadrupole_coupling_size_MHz": 2.53, "highest_NQR_line_MHz": 0.758}, "Br": {"Vzz_1e21_V_per_m2": -23.5, "asymmetry": 0.23, "isotope": "79Br", "quadrupole_coupling_size_MHz": 176, "highest_NQR_line_MHz": 88.6}}}, "structure": {"cell": {"a": 9.424, "b": 7.355, "c": 9.761, "beta": 117.16}, "sites": [["Cd", "4i", 0.0402, 0, 0.2021], ["Re", "4i", 0.2942, 0, 0.6553], ["O", "4i", 0.122, 0, 0.6768], ["O", "4i", 0.2431, 0, 0.4611], ["O", "8j", 0.0933, 0.3093, 0.2601], ["Br", "4i", 0.2258, 0, 0.0638]], "relaxed_in": "r²SCAN", "starting_structure": "a calculated one from the Alexandria database"}, "ground_state": {"method": "r²SCAN", "program": "dft", "energy_above_hull_meV_per_atom": 10, "magnetic_order": "none"}, "notes_on_the_results": {"notes": ["By Löwdin's projections, Re's d orbitals hold 4.56 electrons, and dxy + dx²−y² − (dxz + dyz)/2 − dz² is +0.01, with z along the axis of Vzz. These counts move charge from anions to cations, so they compare only between sites with like neighbours, and to about 0.03 electron. A positive imbalance makes Vzz more positive, but uneven p orbitals, which aren't counted, often outweigh it."]}, "run_times": {"this_property": ["r²SCAN single point with electric field gradients (14 atoms, 144 k-points, 800 eV cutoff): 21 s on 16 vCPUs (Intel Xeon).", "r²SCAN single point (14 atoms, 144 k-points): 14 s on 16 vCPUs (Intel Xeon).", "Together these used 9.3 vCPU-minutes."]}}